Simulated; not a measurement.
{"formula": "RhSi3P3", "space_group": "P2_1", "property": "surface energy and band edges", "of": {"face": "(1 0 0)", "terminations": ["half a plane of Si, with P at 0.18 Å, P at 0.29 Å, Si at 0.46 Å and Si at 0.59 Å beneath it as cut", "half a plane of Si, with Si2P at 1.26 Å beneath it as cut"]}, "method": {"name": "r²SCAN on a slab, with HSE06 for the band edges that are marked so", "program": "dft", "known_error": "In our tests on ten faces, ionisation energies were on average 0.4 eV off in HSE06 and 0.8 in r²SCAN, and up to 1.1 and 1.7 too low (MgO), and seven faces' affinities 0.3 and 0.4 eV off on average, and up to 0.9 and 1.2; the surface energy is untested."}, "notes": ["The band edges given are the crystal's own.", "Broken Si–P bonds may be left dangling, and a face that rebonds can have a far lower energy and other band edges.", "The surface stress is rough: in our test on one face of a metal, it went from 0.8 to 1.9 N/m with the mesh and the thickness.", "The cut leaves half of one plane on each side, and a face that ends in a whole plane can have very different values.", "The slab's two sides differ, so its energy and stress are their means, and any pair of numbers is in the order of the terminations.", "The slab is bare and stoichiometric. A learned potential (PET-OMat) chose its cut and starting positions, from which r²SCAN relaxed it, with its middle held. A reconstruction may have been missed.", "The remaining notes are on the crystal's structure and ground state.", "The gap in r²SCAN is typically 20 to 30% too narrow, by our tests."], "caution": "Some of these results are doubtful; see the notes after them.", "structure": {"cell": {"a": 6.065, "b": 5.865, "c": 13.061, "beta": 90.02}, "sites": [["Rh", "2a", 0.012, 0, 0.3795], ["Rh", "2a", 0.4849, 0.0705, 0.8796], ["Si", "2a", 0.0626, 0.531, 0.9299], ["Si", "2a", 0.0849, 0.3751, 0.4515], ["Si", "2a", 0.1604, 0.5019, 0.1821], ["Si", "2a", 0.3739, 0.9655, 0.715], ["Si", "2a", 0.3719, 0.9456, 0.4279], ["Si", "2a", 0.4683, 0.9487, 0.1727], ["P", "2a", 0.0305, 0.1123, 0.6747], ["P", "2a", 0.1133, 0.1436, 0.9267], ["P", "2a", 0.1304, 0.1136, 0.2111], ["P", "2a", 0.3589, 0.5785, 0.6814], ["P", "2a", 0.4034, 0.6869, 0.9476], ["P", "2a", 0.4386, 0.5535, 0.4301]], "relaxed_in": "r²SCAN", "starting_structure": "a guess, made by putting other elements into another crystal's structure, and relaxing or resizing it with learned potentials", "slab": {"atoms": 168, "thickness_A": 18.2, "surface_cell": {"a": 5.86, "b": 26.12, "gamma": 90.0}}}, "values": {"mean_surface_energy_J_per_m2": 1.46, "ionisation_energy_eV": [5.5, 5.6], "electron_affinity_eV": [4.08, 4.18], "ionisation_energy_hse06_eV": [5.69, 5.79], "electron_affinity_hse06_eV": [3.91, 4.01], "work_function_eV": [4.98, 5.08], "mean_tensile_surface_stress_averaged_over_directions_N_per_m": 0.6, "outer_atoms_move_out_from_slab_middle_A": [{"Si": 0.09}, {"Si": -0.55}]}, "ground_state": {"method": "r²SCAN", "program": "dft", "energy_above_hull_meV_per_atom": 26, "magnetic_order": "none"}, "notes_on_the_results": {"notes": ["Relaxing forms new P–P bonds of 2.38 Å.", "It moves Si atoms by up to 1.2 Å, so the values are of a face that has rearranged, and may no longer end as it was cut.", "The slab has next to no gap, because its faces have states of their own or charge passes between them. Moments or a larger reconstruction could open a gap and lower the energy.", "The band edges in HSE06 rest on its gap for the crystal, of 1.78 eV. In our tests on eight semiconductors of Ru or Ir, HSE06's gaps were 0.3 eV wider than measured on average, and r²SCAN's were the nearer in six.", "HSE06 was run on a mesh that is coarse for a slab with no gap, so its band edges are less sure.", "The cut breaks 7.2 Si–P (2.27 to 2.40 Å), 2.6 Rh–P (2.38 to 2.43 Å) and 2.0 Rh–Si (2.29 to 2.33 Å) bonds per nm², for the two new faces together.", "Another cut of this face gives 1.4 J/m², as the mean of its two sides.", "The remaining notes are on the crystal's structure and ground state.", "The crystal lies 26 meV per atom above another structure of this formula, one from our own calculations in space group Cm."]}, "run_times": {"this_property": ["The learned potential PET-OMat, first guess at the structure, which DFT may not use (28 atoms): 13 s on 4 vCPUs (Intel Xeon).", "The learned potential PET-OMat, screening and relaxations of candidate slabs, 5 runs (at most 128 atoms): from 83 s (1 face) to 12 min (13 faces) on 16 vCPUs (AMD EPYC), summing to 24 min.", "r²SCAN relaxation in a fixed cell, 10 runs (cell with vacuum): from 14 s (28 atoms, 9 k-points, 6 steps) to 8.7 min (168 atoms, 14 k-points, 10 steps) on 16 vCPUs (AMD EPYC), summing to 21 min.", "r²SCAN single point, 5 runs (28 atoms): from 15 s (6 k-points, cell with vacuum) to 31 s (40 k-points) on 4 vCPUs (AMD EPYC), summing to 2.0 min.", "r²SCAN single point, 25 runs: from 12 s (28 atoms, 70 k-points) to 8.7 min (168 atoms, 30 k-points, cell with vacuum) on 16 vCPUs (AMD EPYC), summing to 55 min.", "r²SCAN single point with band energies, 3 runs (cell with vacuum): from 56 s (56 atoms, 16 k-points, bands at 22 k-points) to 12 min (168 atoms, 30 k-points, bands at 14 k-points) on 16 vCPUs (AMD EPYC), summing to 15 min.", "r²SCAN single point with band energies, 2 runs (28 atoms, bands at 1 k-point): 20 s (18 k-points) and 25 s (36 k-points) on 4 vCPUs (AMD EPYC).", "HSE06 single point with band energies (28 atoms, 36 k-points, bands at 7 k-points): 43 s on 32 vCPUs (AMD EPYC).", "HSE06 single point, 4 runs (cell with vacuum): from 27 s (28 atoms, 6 k-points) to 10 min (112 atoms, 4 k-points) on 16 vCPUs (AMD EPYC), summing to 15 min.", "Together these used 35 vCPU-hours.", "These runs were for 6 cuts of its faces together."]}}